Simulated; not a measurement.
{"formula": "VMnFeRu", "space_group": "F-43m", "property": "orbital make-up of the electronic states", "method": {"name": "r²SCAN, with Löwdin's projections of the states", "program": "our DFT code", "known_error": "In our tests on 61 crystals, our DFT code and VASP agreed within 0.05 eV on a centre and 1 point on a share nine times in ten, but another choice of orbitals often changes a share by 10 to 60% of itself, and typically moves a centre by 0.1 eV, or by 0.3 for an early metal's d and 0.7 for a metal's p."}, "notes": ["Our DFT code projects the states on free atoms' orbitals, made orthogonal by Löwdin's method, and our own script averages over energy, so counts and shares are approximate.", "A shell's centre is the mean energy of the middle 80% of its filled states, over all its element's atoms, and its marks are the means around their 10% and 90% points. Its count includes its share of the bonds, so a formally empty shell has one too.", "Energies are from the Fermi level, and states are counted down to −12 eV, or −17 for V 3d. A shell may have gaps between its marks, so its centre is a mean and needn't be a level. Weight in a distant band can pull a mark far out, and the centre too.", "Densities of states are of both spins, and are converged to about 5%, except beside narrow peaks and in dips. Those at the Fermi level are averaged over about 0.1 eV, so beside a steep edge they take in its tail.", "The rest of the states lies in shells that aren't named, such as most elements' outer s, or in no orbital, as between the atoms. Most metals' empty p shells aren't projected on, so their neighbours' counts and shares take in part of that weight.", "The remaining notes are on the crystal's structure and ground state.", "r²SCAN puts the magnetic metals Cr, Fe and Co too low in energy beside many of their compounds, so one that has been made can seem unstable, most of all where that element is among its competing phases.", "r²SCAN can give a metal moments that are too large, or that the real one lacks, and can choose the wrong order."], "caution": "The crystal's structure or ground state is in some doubt; see the notes after the results.", "values": {"filled_shells": {"V 3d": {"electrons_per_atom": 3.9, "centre_eV": -2.21, "lower_mark_eV": -4.5, "upper_mark_eV": -0.4}, "Mn 3d": {"electrons_per_atom": 5.6, "centre_eV": -2.73, "lower_mark_eV": -4.6, "upper_mark_eV": -0.8}, "Fe 3d": {"electrons_per_atom": 6.8, "centre_eV": -2.28, "lower_mark_eV": -4.3, "upper_mark_eV": -0.6}, "Ru 4d": {"electrons_per_atom": 7.4, "centre_eV": -3.08, "lower_mark_eV": -4.8, "upper_mark_eV": -1.0}}, "states_at_the_fermi_level_per_eV_per_atom": 0.93, "mean_states_per_eV_per_atom_in_ranges_from_the_fermi_level": {"−1.5 to 0 eV": 1.15, "−0.3 to 0 eV": 0.98, "0 to 0.3 eV": 0.62, "0 to 1.5 eV": 0.97}, "shares_at_the_fermi_level_percent": {"Fe 3d": 29, "V 3d": 22, "Ru 4d": 20, "Mn 3d": 18, "the rest": 12}, "states_at_the_fermi_level_per_eV_per_atom_of_its_element": {"V 3d": 0.83, "Mn 3d": 0.66, "Fe 3d": 1.06, "Ru 4d": 0.73}}, "structure": {"cell": {"a": 5.906}, "sites": [["V", "4a", 0, 0, 0], ["Mn", "4b", 0.5, 0.5, 0.5], ["Fe", "4c", 0.25, 0.25, 0.25], ["Ru", "4d", 0.75, 0.75, 0.75]], "relaxed_in": "r²SCAN", "starting_structure": "a calculated one from the Alexandria database"}, "ground_state": {"method": "r²SCAN", "program": "our DFT code", "energy_above_hull_meV_per_atom": 111, "magnetic_order": "antiferromagnetic"}, "notes_on_the_results": {"notes": ["Within 1.5 eV of the Fermi level the density of states, per eV and atom and averaged over about 0.1 eV, is highest (1.90) at +1.35 eV. Within 1.5 eV of the Fermi level it is lowest (0.28) at +0.35 eV.", "The remaining notes are on the crystal's structure and ground state.", "In its magnetic order, a distortion strains the crystal by up to 1.2% and shifts atoms by up to 0.05 Å, which is averaged out in the structure that is given."]}, "run_times": {"this_property": ["Our DFT code, r²SCAN single point with density of states (8 atoms, 10×10×10 k-mesh, 19×19×19 k-mesh for the density of states, spin-polarised): 2.5 min on 16 vCPUs (Intel Xeon)."]}}